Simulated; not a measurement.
{"material": "Pd₂As on Si(001)", "family": "metallic compounds on silicon and germanium", "design": {"semiconductor": "Si", "face": "(001)", "contact": "Pd2As"}, "name": "Pd₂As on Si(001)", "semiconductor": "Si", "semiconductor_face": "(001)", "contact": "Pd2As", "contact_structure": "relaxed from COD 9012381", "contact_space_group": "Cmc2_1", "spin": "none, so any magnetic order is left out", "terminating_element": null, "segregated_element": null, "method": "Periodic cells of alternating semiconductor and contact, each with two interfaces and its own orientation of the contact, which takes the strain. The learned potential PET-MAD chose each cell's endings and arrangement. Our DFT code then relaxed all but the semiconductor's middle in r²SCAN (PAW, 480 eV). A barrier joins r²SCAN's Fermi level to the bulk's HSE06 band edges through the electrostatic potential in that middle, with spin–orbit coupling in the valence edge. It and the interface energy are means of the cell's two interfaces. The interface energy is against the bulk semiconductor and the strained contact, whose strain energy is the learned potential's, at the chemical potentials given, which are in the middle of any range that is left free, and against the pure element for any added atoms. That with no reservoir has each cell at the potentials that favour it least, of those that the two crystals allow. A relaxation has settled once its forces are under 0.12 eV/Å and the next step promises under 0.03 eV, or once they are under 0.35 eV/Å and two steps have gained under 0.03 eV.", "check_against_measurements": {"summary": "This method failed its comparison with measurements on such contacts. Against published barriers of 12 compound contacts on Si and Ge, half of them sputtered nitrides and most with one reading, it was 0.30 eV off (root mean square). The difference between two contacts was 0.36 eV off, which is worse than the 0.26 eV of predicting none, and had the right sign in only 7 of 18 pairs that differ by 0.2 eV or more. Three of the nitrides, including the worst miss, had an amorphous layer at the interface, which the calculation lacks, but it fails without them too. SiGe and interface energies are unchecked. So these values are this method's, and aren't known to be a real contact's.", "properties": {}}, "notes": ["arsenic's chemical potential is against its layers as r²SCAN relaxed them, which lie much further apart than in grey arsenic", "every interface is clean and at 0 K; the search lets the outer 3 to 4 Å of each crystal mix, which for a reactive metal can take up most or all of the contact, as that may be only 11 Å thick", "the search is short and can miss the lowest arrangement, and the barriers have no image lowering or band bending", "the k-mesh is shifted to leave out the zone's centre, so states at a band's very edge aren't sampled; a negative barrier means that the Fermi level lies in the band, and its size is rough", "VASP supplied the band edges' small steps from the k-mesh to the true extrema, and the spin–orbit shift"], "caution": "Some of these results are doubtful; see the notes after them.", "electron_barrier_eV": 0.59, "hole_barrier_eV": 0.53, "hse06_band_gap_eV": 1.12, "interface_energy_J_per_m2": -0.32, "interface_energy_with_no_reservoir_J_per_m2": 0.15, "values_are": "means over the cells", "cells_without_a_result": 0, "barrier_standard_error_eV": 0.1, "barrier_standard_error_is": "from the 0.14 eV by which such a contact's cells usually scatter", "chemical_potentials_against_the_elements_eV": {"Si": 0.0, "Pd": -0.28, "As": -0.57}, "cells": [{"contact_face": "(010)", "contact_strains_percent": [4.7, 1.5], "area_angstrom2": 118.4, "formula": "As30Pd83Si143", "electron_barrier_eV": 0.61, "hole_barrier_eV": 0.5, "interface_energy_J_per_m2": -0.26, "depth_of_the_deepest_atom_whose_bonding_differs_from_the_bulks_angstrom": 4.0, "k_mesh": [4, 2, 1], "largest_force_eV_per_angstrom": 0.078, "relaxation_settled": true, "thickest_mixed_layer_angstrom": 3.6, "contact_atoms": 113, "contact_atoms_over_3.6_angstrom_from_the_semiconductors": 50, "structure_from_the_learned_potential": {"lattice_angstrom": [[7.693, 0.0, 0.0], [0.0, 15.386, 0.0], [1.064, -5.823, 38.929]], "species": ["As", "As", "As", "As", "As", "Pd", "Pd", "Pd", "Pd", "Pd", "Pd", "Pd", "Pd", "Pd", "Pd", "Pd", "Si", "Pd", "Si", "Pd", "Si", "Pd", "Si", "Si", "Si", "Si", "Pd", "Pd", "Si", "Pd", "Pd", "Pd", "Pd", "Pd", "Si", "Pd", "Pd", "Pd", "Pd", "Si", "Si", "Si", "Si", "Pd", "Si", "Si", "Si", "Pd", "Si", "Si", "Si", "Si", "Si", "Si", "Si", "Si", "Si", "Si", "Si", "Si", "Si", "Si", "Si", "Si", "Si", "Si", "Si", "Si", "Si", "Si", "Si", "Si", "Si", "Si", "Si", "Si", "Si", "Si", "Si", "Si", "Si", "Si", "Si", "Si", "Si", "Si", "Si", "Si", "Si", "Si", "Si", "Si", "Si", "Si", "Si", "Si", "Si", "Si", "Si", "Si", "Si", "Si", "Si", "Si", "Si", "Si", "Si", "Si", "Si", "Si", "Si", "Si", "Si", "Si", "Si", "Si", "Si", "Si", "Si", "Si", "Si", "Si", "Si", "Si", "Si", "Si", "Si", "Si", "Si", "Si", "Si", "Si", "Si", "Si", "Si", "Si", "Si", "Si", "Si", "Si", "Si", "Si", "Si", "Si", "Si", "Si", "Si", "Si", "Si", "Si", "Si", "Si", "Si", "Si", "Si", "Si", "Si", "Si", "Si", "Si", "Si", "Si", "Si", "Si", "Pd", "Pd", "Si", "Si", "Si", "Pd", "Pd", "Pd", "Pd", "Pd", "Si", "Pd", "Pd", "Pd", "Pd", "Pd", "Pd", "Si", "Si", "Si", "Si", "Pd", "Pd", "Si", "Si", "Si", "Pd", "Pd", "As", "Pd", "Pd", "Pd", "Pd", "Pd", "Pd", "Pd", "As", "Pd", "As", "Pd", "As", "As", "As", "As", "As", "As", "As", "Pd", "Pd", "Pd", "Pd", "Pd", "Pd", "Pd", "Pd", "Pd", "Pd", "Pd", "Pd", "Pd", "Pd", "Pd", "As", "As", "As", "As", "As", "As", "As", "As", "As", "As", "Pd", "Pd", "Pd", "Pd", "Pd", "Pd", "Pd", "Pd", "Pd", "Pd", "Pd", "Pd", "Pd", "Pd", "Pd", "As", "As", "As", "As", "As"], "cartesian_positions_angstrom": [[3.151, 5.268, -16.038], [2.762, 8.653, -15.53], [6.831, 15.022, -15.249], [0.937, 11.606, -15.264], [5.315, 2.865, -15.25], [7.653, 3.638, -14.798], [4.541, 0.545, -14.925], [6.182, 12.381, -14.869], [7.586, 9.509, -14.391], [3.524, 10.806, -14.493], [4.974, 8.243, -14.335], [7.405, 6.598, -14.38], [4.884, 5.219, -14.168], [2.78, 2.533, -14.106], [3.664, 13.521, -13.886], [0.608, 13.792, -13.652], [1.694, 7.662, -13.674], [0.245, 1.126, -13.442], [5.595, 10.419, -13.496], [2.156, 5.256, -13.46], [2.538, 0.212, -13.415], [5.442, 2.603, -12.776], [1.972, 11.972, -12.873], [1.024, 3.293, -12.555], [5.768, 6.856, -12.526], [5.767, 13.282, -12.619], [1.881, 9.683, -12.314], [6.948, 4.781, -12.094], [4.015, 4.457, -12.027], [7.264, 11.519, -11.977], [3.477, 7.411, -11.935], [4.668, 15.303, -11.875], [4.149, 11.583, -11.762], [0.272, 7.501, -11.691], [7.156, 15.241, -11.619], [2.349, 1.526, -11.389], [5.709, 9.11, -11.485], [2.135, 14.091, -11.423], [7.39, 2.151, -10.735], [4.635, 1.99, -10.614], [3.607, 9.457, -10.434], [0.135, 9.508, -10.319], [7.705, 13.353, -10.279], [1.736, 11.527, -10.226], [4.118, 13.508, -10.233], [7.607, 5.805, -10.114], [3.86, 5.968, -10.099], [2.998, 3.66, -9.917], [1.422, 1.901, -9.054], [5.752, 9.58, -8.988], [1.864, 5.757, -8.834], [2.089, 13.577, -8.873], [6.062, 1.973, -8.756], [5.916, 13.47, -8.775], [1.944, 9.481, -8.768], [5.744, 5.81, -8.738], [1.862, 0.101, -7.553], [1.88, 3.771, -7.529], [5.791, 11.482, -7.554], [1.965, 11.537, -7.535], [5.803, 0.029, -7.468], [5.768, 7.761, -7.478], [5.754, 3.868, -7.424], [1.914, 7.612, -7.39], [3.884, 11.533, -6.15], [3.822, 0.03, -6.168], [3.8, 3.825, -6.125], [3.866, 7.694, -6.099], [0.017, 11.529, -6.162], [0.007, -0.002, -6.1], [-0.009, 3.854, -6.106], [-0.028, 7.699, -6.094], [3.846, 13.462, -4.76], [3.846, 1.923, -4.76], [3.846, 5.77, -4.76], [3.846, 9.616, -4.76], [0.0, 13.462, -4.76], [0.0, 1.923, -4.76], [0.0, 5.77, -4.76], [0.0, 9.616, -4.76], [5.77, 9.616, -3.4], [5.77, 13.462, -3.4], [5.77, 1.923, -3.4], [5.77, 5.77, -3.4], [1.923, 9.616, -3.4], [1.923, 13.462, -3.4], [1.923, 1.923, -3.4], [1.923, 5.77, -3.4], [5.77, 11.539, -2.04], [5.77, 15.386, -2.04], [5.77, 3.846, -2.04], [5.77, 7.693, -2.04], [1.923, 11.539, -2.04], [1.923, 15.386, -2.04], [1.923, 3.846, -2.04], [1.923, 7.693, -2.04], [0.0, 7.693, -0.68], [0.0, 11.539, -0.68], [0.0, 0.0, -0.68], [0.0, 3.846, -0.68], [3.846, 7.693, -0.68], [3.846, 11.539, -0.68], [3.846, 0.0, -0.68], [3.846, 3.846, -0.68], [0.0, 9.616, 0.68], [0.0, 13.462, 0.68], [0.0, 1.923, 0.68], [0.0, 5.77, 0.68], [3.846, 9.616, 0.68], [3.846, 13.462, 0.68], [3.846, 1.923, 0.68], [3.846, 5.77, 0.68], [1.923, 5.77, 2.04], [1.923, 9.616, 2.04], [1.923, 13.462, 2.04], [1.923, 1.923, 2.04], [5.77, 5.77, 2.04], [5.77, 9.616, 2.04], [5.77, 13.462, 2.04], [5.77, 1.923, 2.04], [1.923, 7.693, 3.4], [1.923, 11.539, 3.4], [1.923, 15.386, 3.4], [1.923, 3.846, 3.4], [5.77, 7.693, 3.4], [5.77, 11.539, 3.4], [5.77, 15.386, 3.4], [5.77, 3.846, 3.4], [3.846, 3.846, 4.76], [3.846, 7.693, 4.76], [3.846, 11.539, 4.76], [3.846, 0.0, 4.76], [0.0, 3.846, 4.76], [0.0, 7.693, 4.76], [0.0, 11.539, 4.76], [0.0, 0.0, 4.76], [3.826, 5.77, 6.133], [3.814, 9.62, 6.109], [3.843, 13.473, 6.148], [3.857, 1.906, 6.124], [7.714, 5.767, 6.156], [7.685, 9.61, 6.056], [7.686, 13.49, 6.173], [0.032, 1.908, 6.101], [5.783, 9.635, 7.389], [1.86, 9.586, 7.446], [1.93, 1.909, 7.482], [5.816, 1.834, 7.446], [5.756, 5.732, 7.488], [1.943, 5.756, 7.55], [5.742, 13.506, 7.555], [1.94, 13.52, 7.554], [5.596, 7.735, 8.741], [1.846, 11.505, 8.767], [5.834, 11.509, 8.792], [5.764, 3.731, 8.791], [2.105, 3.791, 8.866], [1.796, 7.715, 8.875], [1.997, 0.069, 8.989], [5.775, 0.029, 9.003], [3.864, 10.658, 9.852], [7.446, 7.839, 10.144], [3.75, 8.197, 10.124], [0.135, 3.999, 10.124], [3.969, 3.375, 10.269], [6.112, 5.736, 10.277], [-0.007, 11.421, 10.345], [3.876, 0.969, 10.324], [0.069, 0.246, 10.385], [6.47, 2.206, 10.944], [2.353, 12.092, 11.087], [5.38, 11.995, 11.273], [1.668, 7.912, 11.536], [5.495, 15.029, 11.594], [0.023, 13.522, 11.694], [1.502, 2.591, 11.572], [2.205, 15.096, 11.671], [7.017, 9.569, 11.796], [4.092, 6.684, 12.068], [3.763, 9.698, 12.128], [0.551, 5.325, 12.133], [3.036, 4.366, 12.198], [3.865, 13.46, 12.367], [6.508, 7.024, 12.42], [1.433, 10.379, 12.613], [4.021, 1.903, 12.782], [5.595, 4.372, 12.779], [6.412, 2.064, 13.261], [5.38, 10.913, 13.456], [2.176, 6.491, 13.522], [1.574, 12.781, 13.525], [6.269, 13.244, 13.639], [1.744, 1.133, 13.942], [5.51, 8.588, 14.005], [2.026, 8.75, 14.298], [3.605, 14.78, 14.277], [0.59, 3.336, 14.186], [7.533, 10.713, 14.464], [3.362, 4.63, 14.514], [7.717, 6.728, 14.57], [3.678, 12.167, 14.849], [7.139, 0.438, 14.907], [5.717, 5.382, 15.158], [5.706, 2.858, 15.383], [0.537, 13.69, 15.552], [3.897, 8.786, 15.92], [5.076, 15.175, 16.205], [6.446, 11.839, 16.49], [3.448, 2.89, 16.387], [2.003, 5.873, 16.289], [0.341, 8.946, 16.254], [2.772, 13.818, 16.814], [4.122, 11.007, 17.044], [1.271, 1.841, 16.586], [7.535, 4.705, 16.699], [5.932, 7.565, 16.612], [3.747, 0.962, 17.964], [5.276, 13.471, 18.079], [2.269, 4.198, 18.145], [0.606, 7.214, 18.091], [6.662, 10.042, 18.234], [6.679, 0.755, 17.871], [0.384, 12.859, 18.091], [5.175, 3.619, 18.099], [3.489, 7.042, 17.962], [1.843, 9.836, 18.27], [1.396, 15.335, 18.479], [2.722, 12.206, 18.813], [7.605, 2.998, 18.54], [5.9, 6.034, 18.639], [4.283, 9.249, 18.979], [5.293, 15.331, 19.85], [6.624, 12.227, 20.123], [3.666, 2.936, 20.024], [2.072, 6.048, 19.995], [0.439, 9.114, 20.246], [2.856, 0.55, 20.592], [4.194, 13.097, 20.718], [1.248, 3.646, 20.623], [7.37, 6.697, 20.65], [5.749, 9.892, 20.929], [1.318, 13.377, 20.695], [2.823, 10.222, 20.912], [7.651, 1.078, 20.514], [6.1, 3.983, 20.71], [4.417, 7.213, 20.644], [5.233, 1.491, 21.941], [6.527, 14.19, 21.951], [3.446, 4.788, 21.851], [1.759, 7.854, 22.221], [0.376, 11.117, 22.155], [1.145, 15.251, 22.314], [2.708, 12.096, 22.532], [7.446, 2.764, 22.444], [5.703, 5.832, 22.26], [4.106, 8.775, 22.534]]}, "structure_relaxed_in_r2scan": {"lattice_angstrom": [[7.693, 0.0, 0.0], [0.0, 15.386, 0.0], [1.06, -5.789, 38.986]], "species": ["As", "As", "As", "As", "As", "Pd", "Pd", "Pd", "Pd", "Pd", "Pd", "Pd", "Pd", "Pd", "Pd", "Pd", "Si", "Pd", "Si", "Pd", "Si", "Pd", "Si", "Si", "Si", "Si", "Pd", "Pd", "Si", "Pd", "Pd", "Pd", "Pd", "Pd", "Si", "Pd", "Pd", "Pd", "Pd", "Si", "Si", "Si", "Si", "Pd", "Si", "Si", "Si", "Pd", "Si", "Si", "Si", "Si", "Si", "Si", "Si", "Si", "Si", "Si", "Si", "Si", "Si", "Si", "Si", "Si", "Si", "Si", "Si", "Si", "Si", "Si", "Si", "Si", "Si", "Si", "Si", "Si", "Si", "Si", "Si", "Si", "Si", "Si", "Si", "Si", "Si", "Si", "Si", "Si", "Si", "Si", "Si", "Si", "Si", "Si", "Si", "Si", "Si", "Si", "Si", "Si", "Si", "Si", "Si", "Si", "Si", "Si", "Si", "Si", "Si", "Si", "Si", "Si", "Si", "Si", "Si", "Si", "Si", "Si", "Si", "Si", "Si", "Si", "Si", "Si", "Si", "Si", "Si", "Si", "Si", "Si", "Si", "Si", "Si", "Si", "Si", "Si", "Si", "Si", "Si", "Si", "Si", "Si", "Si", "Si", "Si", "Si", "Si", "Si", "Si", "Si", "Si", "Si", "Si", "Si", "Si", "Si", "Si", "Si", "Si", "Si", "Si", "Si", "Si", "Si", "Pd", "Pd", "Si", "Si", "Si", "Pd", "Pd", "Pd", "Pd", "Pd", "Si", "Pd", "Pd", "Pd", "Pd", "Pd", "Pd", "Si", "Si", "Si", "Si", "Pd", "Pd", "Si", "Si", "Si", "Pd", "Pd", "As", "Pd", "Pd", "Pd", "Pd", "Pd", "Pd", "Pd", "As", "Pd", "As", "Pd", "As", "As", "As", "As", "As", "As", "As", "Pd", "Pd", "Pd", "Pd", "Pd", "Pd", "Pd", "Pd", "Pd", "Pd", "Pd", "Pd", "Pd", "Pd", "Pd", "As", "As", "As", "As", "As", "As", "As", "As", "As", "As", "Pd", "Pd", "Pd", "Pd", "Pd", "Pd", "Pd", "Pd", "Pd", "Pd", "Pd", "Pd", "Pd", "Pd", "Pd", "As", "As", "As", "As", "As"], "cartesian_positions_angstrom": [[3.191, 5.16, -16.1], [2.783, 8.637, -15.555], [6.783, 14.996, -15.196], [0.936, 11.594, -15.248], [5.357, 2.841, -15.231], [7.692, 3.626, -14.789], [4.475, 0.522, -14.976], [6.149, 12.402, -14.813], [7.593, 9.443, -14.478], [3.581, 10.796, -14.508], [5.015, 8.202, -14.412], [7.521, 6.527, -14.351], [4.931, 5.207, -14.216], [2.73, 2.507, -14.096], [3.654, 13.488, -13.883], [0.711, 13.792, -13.77], [1.779, 7.654, -13.631], [0.214, 1.11, -13.41], [5.649, 10.392, -13.514], [2.249, 5.236, -13.408], [2.523, 0.184, -13.446], [5.37, 2.636, -12.736], [1.985, 11.934, -12.881], [1.061, 3.306, -12.517], [5.824, 6.888, -12.583], [5.695, 13.216, -12.552], [1.874, 9.656, -12.246], [6.95, 4.779, -12.112], [4.18, 4.624, -11.994], [7.319, 11.552, -12.065], [3.562, 7.42, -11.939], [4.692, 15.321, -11.904], [4.096, 11.514, -11.776], [0.28, 7.464, -11.694], [7.112, 15.306, -11.53], [2.333, 1.453, -11.39], [5.753, 9.178, -11.503], [2.153, 14.033, -11.445], [7.423, 2.175, -10.675], [4.529, 2.031, -10.607], [3.675, 9.396, -10.357], [0.137, 9.456, -10.291], [7.703, 13.375, -10.28], [1.672, 11.544, -10.193], [4.122, 13.509, -10.254], [7.603, 5.781, -10.104], [3.838, 5.996, -10.048], [2.838, 3.714, -10.069], [1.46, 1.905, -9.036], [5.762, 9.577, -8.965], [1.845, 5.77, -8.808], [2.099, 13.565, -8.887], [5.972, 1.972, -8.78], [5.905, 13.457, -8.781], [1.949, 9.49, -8.778], [5.74, 5.804, -8.722], [1.877, 0.088, -7.562], [1.878, 3.764, -7.528], [5.792, 11.479, -7.539], [1.974, 11.542, -7.528], [5.789, 0.026, -7.48], [5.776, 7.755, -7.463], [5.745, 3.857, -7.427], [1.897, 7.634, -7.381], [3.882, 11.533, -6.144], [3.824, 0.027, -6.163], [3.796, 3.826, -6.124], [3.86, 7.694, -6.101], [0.026, 11.53, -6.164], [0.006, -0.001, -6.115], [-0.014, 3.853, -6.109], [-0.032, 7.7, -6.079], [3.846, 13.462, -4.76], [3.846, 1.923, -4.76], [3.846, 5.77, -4.76], [3.846, 9.616, -4.76], [0.0, 13.462, -4.76], [0.0, 1.923, -4.76], [0.0, 5.77, -4.76], [0.0, 9.616, -4.76], [5.77, 9.616, -3.4], [5.77, 13.462, -3.4], [5.77, 1.923, -3.4], [5.77, 5.77, -3.4], [1.923, 9.616, -3.4], [1.923, 13.462, -3.4], [1.923, 1.923, -3.4], [1.923, 5.77, -3.4], [5.77, 11.539, -2.04], [5.77, 15.386, -2.04], [5.77, 3.846, -2.04], [5.77, 7.693, -2.04], [1.923, 11.539, -2.04], [1.923, 15.386, -2.04], [1.923, 3.846, -2.04], [1.923, 7.693, -2.04], [0.0, 7.693, -0.68], [0.0, 11.539, -0.68], [0.0, 0.0, -0.68], [0.0, 3.846, -0.68], [3.846, 7.693, -0.68], [3.846, 11.539, -0.68], [3.846, 0.0, -0.68], [3.846, 3.846, -0.68], [0.0, 9.616, 0.68], [0.0, 13.462, 0.68], [0.0, 1.923, 0.68], [0.0, 5.77, 0.68], [3.846, 9.616, 0.68], [3.846, 13.462, 0.68], [3.846, 1.923, 0.68], [3.846, 5.77, 0.68], [1.923, 5.77, 2.04], [1.923, 9.616, 2.04], [1.923, 13.462, 2.04], [1.923, 1.923, 2.04], [5.77, 5.77, 2.04], [5.77, 9.616, 2.04], [5.77, 13.462, 2.04], [5.77, 1.923, 2.04], [1.923, 7.693, 3.4], [1.923, 11.539, 3.4], [1.923, 15.386, 3.4], [1.923, 3.846, 3.4], [5.77, 7.693, 3.4], [5.77, 11.539, 3.4], [5.77, 15.386, 3.4], [5.77, 3.846, 3.4], [3.846, 3.846, 4.76], [3.846, 7.693, 4.76], [3.846, 11.539, 4.76], [3.846, 0.0, 4.76], [0.0, 3.846, 4.76], [0.0, 7.693, 4.76], [0.0, 11.539, 4.76], [0.0, 0.0, 4.76], [3.826, 5.772, 6.12], [3.817, 9.618, 6.123], [3.845, 13.473, 6.138], [3.871, 1.904, 6.12], [7.696, 5.762, 6.17], [7.69, 9.61, 6.064], [7.705, 13.482, 6.154], [0.045, 1.909, 6.101], [5.792, 9.619, 7.407], [1.859, 9.576, 7.462], [1.948, 1.916, 7.481], [5.828, 1.852, 7.443], [5.729, 5.72, 7.509], [1.948, 5.776, 7.539], [5.766, 13.496, 7.517], [1.943, 13.517, 7.547], [5.595, 7.723, 8.784], [1.857, 11.513, 8.774], [5.827, 11.527, 8.778], [5.698, 3.711, 8.821], [2.13, 3.814, 8.832], [1.804, 7.708, 8.902], [2.033, 0.052, 8.971], [5.815, 0.006, 8.951], [3.864, 10.676, 9.851], [7.46, 7.819, 10.161], [3.743, 8.243, 10.153], [0.209, 4.009, 10.124], [3.915, 3.335, 10.305], [6.161, 5.673, 10.306], [-0.001, 11.457, 10.322], [3.934, 0.901, 10.243], [0.141, 0.452, 10.354], [6.48, 2.336, 10.975], [2.366, 12.124, 11.106], [5.413, 11.965, 11.277], [1.656, 7.93, 11.61], [5.727, 14.956, 11.409], [0.096, 13.525, 11.72], [1.472, 2.564, 11.617], [2.153, 15.08, 11.635], [7.042, 9.585, 11.784], [4.095, 6.714, 12.073], [3.762, 9.761, 12.167], [0.546, 5.302, 12.168], [2.991, 4.462, 12.147], [3.956, 13.596, 12.177], [6.512, 7.03, 12.413], [1.448, 10.34, 12.614], [4.044, 1.751, 12.665], [5.537, 4.403, 12.84], [6.354, 2.062, 13.279], [5.476, 10.909, 13.474], [2.184, 6.437, 13.584], [1.582, 12.796, 13.548], [6.288, 13.266, 13.63], [1.782, 1.134, 14.01], [5.52, 8.588, 14.001], [2.037, 8.706, 14.332], [3.629, 14.667, 14.21], [0.516, 3.295, 14.202], [7.628, 10.738, 14.472], [3.275, 4.448, 14.5], [7.665, 6.673, 14.565], [3.7, 12.074, 14.803], [7.131, 0.47, 14.894], [5.643, 5.38, 15.176], [5.659, 2.843, 15.393], [0.471, 13.663, 15.545], [3.913, 8.795, 15.954], [5.077, 15.175, 16.165], [6.421, 11.818, 16.507], [3.44, 2.871, 16.471], [1.974, 5.873, 16.23], [0.345, 8.992, 16.291], [2.716, 13.733, 16.737], [4.037, 11.05, 17.057], [1.239, 1.893, 16.572], [7.509, 4.676, 16.676], [5.964, 7.611, 16.605], [3.788, 0.911, 17.941], [5.281, 13.526, 18.047], [2.296, 4.285, 18.138], [0.654, 7.137, 18.009], [6.649, 10.052, 18.27], [6.688, 0.742, 17.886], [0.364, 12.915, 18.119], [5.194, 3.584, 18.124], [3.486, 7.105, 17.932], [1.802, 9.831, 18.34], [1.407, 15.397, 18.407], [2.67, 12.221, 18.833], [7.61, 3.004, 18.545], [5.883, 6.024, 18.59], [4.243, 9.314, 19.008], [5.27, 15.345, 19.864], [6.62, 12.278, 20.128], [3.674, 2.984, 20.091], [2.038, 6.099, 20.044], [0.405, 9.205, 20.375], [2.824, 0.544, 20.56], [4.219, 13.084, 20.712], [1.261, 3.667, 20.614], [7.327, 6.784, 20.574], [5.703, 9.999, 20.954], [1.329, 13.389, 20.779], [2.786, 10.306, 20.949], [7.666, 1.074, 20.536], [6.106, 4.074, 20.696], [4.449, 7.236, 20.629], [5.204, 1.495, 21.925], [6.564, 14.199, 22.005], [3.436, 4.838, 21.924], [1.685, 7.839, 22.224], [0.335, 11.121, 22.262], [1.148, 15.317, 22.334], [2.7, 12.151, 22.59], [7.399, 2.81, 22.385], [5.734, 5.898, 22.266], [4.043, 8.806, 22.503]]}}, {"contact_face": "(010)", "contact_strains_percent": [6.6, -6.5], "area_angstrom2": 88.8, "formula": "As24Pd67Si96", "electron_barrier_eV": 0.56, "hole_barrier_eV": 0.55, "interface_energy_J_per_m2": -0.38, "depth_of_the_deepest_atom_whose_bonding_differs_from_the_bulks_angstrom": 4.1, "k_mesh": [4, 2, 1], "largest_force_eV_per_angstrom": 0.093, "relaxation_settled": true, "thickest_mixed_layer_angstrom": 3.0, "contact_atoms": 91, "contact_atoms_over_3.6_angstrom_from_the_semiconductors": 47, "structure_from_the_learned_potential": {"lattice_angstrom": [[7.693, 0.0, 0.0], [0.0, 11.539, 0.0], [1.277, 5.338, 37.294]], "species": ["Pd", "Pd", "As", "Pd", "As", "As", "As", "Pd", "Pd", "Pd", "Pd", "Pd", "Si", "Si", "Si", "Si", "Pd", "Pd", "Pd", "Pd", "Pd", "Si", "Pd", "Pd", "Pd", "Si", "Pd", "Si", "Si", "Si", "Si", "Si", "Si", "Si", "Si", "Si", "Si", "Si", "Si", "Si", "Si", "Si", "Si", "Si", "Si", "Si", "Si", "Si", "Si", "Si", "Si", "Si", "Si", "Si", "Si", "Si", "Si", "Si", "Si", "Si", "Si", "Si", "Si", "Si", "Si", "Si", "Si", "Si", "Si", "Si", "Si", "Si", "Si", "Si", "Si", "Si", "Si", "Si", "Si", "Si", "Si", "Si", "Si", "Si", "Si", "Si", "Si", "Si", "Si", "Si", "Si", "Si", "Si", "Si", "Si", "Si", "Si", "Si", "Si", "Si", "Si", "Si", "Si", "Si", "Si", "Si", "Si", "Si", "Si", "Si", "Si", "Pd", "Pd", "Pd", "Pd", "Pd", "Pd", "Pd", "Pd", "Pd", "Pd", "Si", "Si", "Si", "Si", "Si", "Pd", "Si", "Pd", "Pd", "Pd", "Pd", "Pd", "Pd", "As", "Pd", "As", "As", "As", "Pd", "Pd", "Pd", "Pd", "As", "As", "As", "As", "Pd", "Pd", "Pd", "Pd", "Pd", "Pd", "Pd", "Pd", "Pd", "Pd", "Pd", "Pd", "As", "As", "As", "As", "As", "As", "As", "As", "Pd", "Pd", "Pd", "Pd", "Pd", "Pd", "Pd", "Pd", "Pd", "Pd", "Pd", "Pd", "As", "As", "As", "As", "Pd", "Pd", "Pd", "Pd"], "cartesian_positions_angstrom": [[6.647, 5.272, -13.504], [2.002, 11.344, -13.65], [7.059, 0.145, -13.449], [3.526, 7.763, -13.097], [1.449, 8.977, -13.177], [5.917, 2.832, -13.37], [4.137, 5.506, -13.669], [1.747, 4.717, -12.986], [5.005, 10.222, -12.968], [3.431, 2.42, -13.08], [0.516, 2.092, -12.465], [7.212, 7.983, -11.981], [3.619, 0.35, -12.001], [7.732, 5.656, -11.347], [4.836, 8.488, -11.276], [3.664, 4.31, -11.256], [5.266, 6.164, -10.996], [6.443, 0.058, -10.979], [2.301, 6.445, -10.813], [6.262, 3.619, -10.925], [1.555, 0.002, -10.719], [7.711, 9.594, -10.318], [1.444, 3.834, -10.306], [3.83, 2.065, -10.327], [4.051, 10.459, -10.167], [0.04, 1.836, -10.067], [3.93, 7.97, -9.068], [2.045, 9.664, -8.992], [6.325, 5.755, -8.848], [5.899, 9.625, -8.791], [1.129, 5.795, -8.786], [5.685, 1.905, -8.847], [2.045, 1.837, -8.766], [1.881, 7.697, -7.581], [1.841, 3.867, -7.524], [5.86, 7.639, -7.466], [5.785, 3.86, -7.518], [1.943, 11.456, -7.424], [5.768, 11.544, -7.446], [3.861, -0.011, -6.084], [3.826, 3.886, -6.183], [3.851, 7.669, -6.178], [0.002, -0.001, -6.104], [-0.034, 3.826, -6.105], [0.048, 7.719, -6.091], [3.846, 1.923, -4.76], [3.846, 5.77, -4.76], [3.846, 9.616, -4.76], [0.0, 1.923, -4.76], [0.0, 5.77, -4.76], [0.0, 9.616, -4.76], [5.77, 9.616, -3.4], [5.77, 1.923, -3.4], [5.77, 5.77, -3.4], [1.923, 9.616, -3.4], [1.923, 1.923, -3.4], [1.923, 5.77, -3.4], [5.77, 11.539, -2.04], [5.77, 3.846, -2.04], [5.77, 7.693, -2.04], [1.923, 11.539, -2.04], [1.923, 3.846, -2.04], [1.923, 7.693, -2.04], [0.0, 7.693, -0.68], [0.0, 0.0, -0.68], [0.0, 3.846, -0.68], [3.846, 7.693, -0.68], [3.846, 0.0, -0.68], [3.846, 3.846, -0.68], [0.0, 9.616, 0.68], [0.0, 1.923, 0.68], [0.0, 5.77, 0.68], [3.846, 9.616, 0.68], [3.846, 1.923, 0.68], [3.846, 5.77, 0.68], [1.923, 5.77, 2.04], [1.923, 9.616, 2.04], [1.923, 1.923, 2.04], [5.77, 5.77, 2.04], [5.77, 9.616, 2.04], [5.77, 1.923, 2.04], [1.923, 7.693, 3.4], [1.923, 11.539, 3.4], [1.923, 3.846, 3.4], [5.77, 7.693, 3.4], [5.77, 11.539, 3.4], [5.77, 3.846, 3.4], [3.846, 3.846, 4.76], [3.846, 7.693, 4.76], [3.846, 0.0, 4.76], [0.0, 3.846, 4.76], [0.0, 7.693, 4.76], [0.0, 0.0, 4.76], [3.814, 5.756, 6.156], [3.837, 9.628, 6.165], [3.862, 1.928, 6.151], [7.657, 5.76, 6.094], [7.7, 9.626, 6.094], [7.713, 1.913, 6.115], [5.76, 5.742, 7.476], [5.818, 1.938, 7.496], [5.801, 9.65, 7.482], [1.911, 1.909, 7.506], [1.855, 5.692, 7.497], [1.882, 9.635, 7.508], [1.049, 7.661, 8.573], [6.603, 11.529, 8.75], [6.146, 7.684, 8.712], [6.294, 3.891, 8.835], [1.134, 3.789, 8.884], [1.289, 11.483, 8.934], [2.654, 1.729, 9.76], [5.447, 1.711, 9.886], [2.145, 5.831, 9.923], [2.116, 9.38, 10.008], [5.496, 9.868, 10.09], [4.67, 4.33, 10.671], [4.332, 7.447, 10.534], [7.543, 7.622, 10.707], [7.409, 4.722, 10.848], [0.342, 2.136, 11.19], [3.947, 11.434, 10.988], [2.326, 3.743, 11.211], [7.584, 9.924, 11.349], [2.084, 7.569, 11.793], [5.785, 6.265, 11.884], [1.688, 11.369, 11.861], [5.954, 2.853, 12.058], [6.26, 0.217, 12.154], [3.728, 1.993, 12.338], [3.247, 5.678, 12.597], [6.073, 8.734, 12.835], [0.267, 6.25, 13.09], [1.376, 3.532, 13.382], [2.058, 9.387, 13.42], [4.015, 10.831, 13.469], [0.572, 1.135, 13.719], [6.664, 4.152, 13.996], [4.553, 7.067, 14.211], [2.424, 6.357, 15.264], [4.16, 3.69, 14.508], [0.297, 9.332, 15.096], [6.226, 0.52, 15.028], [2.112, 4.029, 15.71], [3.869, 1.287, 15.073], [7.734, 6.938, 15.519], [5.577, 9.752, 15.111], [7.696, 2.747, 15.764], [1.736, 0.196, 15.76], [5.683, 5.616, 15.842], [3.29, 9.024, 15.697], [3.458, 5.056, 17.63], [5.139, 2.373, 17.018], [1.262, 7.968, 17.464], [7.032, 10.776, 17.339], [0.536, 5.202, 17.325], [2.236, 2.463, 17.55], [5.984, 8.191, 17.028], [4.084, 11.273, 17.383], [5.904, 4.485, 18.097], [7.593, 1.512, 17.982], [3.732, 7.471, 17.883], [1.738, 10.32, 17.874], [2.245, 4.342, 19.803], [3.822, 1.566, 19.212], [7.845, 7.237, 19.586], [5.484, 10.251, 19.385], [6.069, 2.504, 19.688], [0.008, 11.161, 19.99], [4.648, 5.183, 20.205], [2.474, 8.241, 20.004], [7.507, 4.842, 20.051], [1.351, 2.052, 20.123], [5.42, 7.82, 19.765], [2.945, 10.978, 19.987], [1.519, 6.223, 21.656], [3.704, 2.969, 21.607], [7.591, 8.773, 21.541], [5.246, 0.489, 21.383], [6.006, 3.788, 21.879], [7.663, 1.012, 22.027], [3.885, 6.972, 21.831], [2.062, 9.866, 22.022], [0.841, 3.339, 22.534], [2.395, 0.744, 22.591], [6.33, 6.288, 22.335], [4.565, 9.352, 21.871]]}, "structure_relaxed_in_r2scan": {"lattice_angstrom": [[7.693, 0.0, 0.0], [0.0, 11.539, 0.0], [1.297, 5.411, 37.318]], "species": ["Pd", "Pd", "As", "Pd", "As", "As", "As", "Pd", "Pd", "Pd", "Pd", "Pd", "Si", "Si", "Si", "Si", "Pd", "Pd", "Pd", "Pd", "Pd", "Si", "Pd", "Pd", "Pd", "Si", "Pd", "Si", "Si", "Si", "Si", "Si", "Si", "Si", "Si", "Si", "Si", "Si", "Si", "Si", "Si", "Si", "Si", "Si", "Si", "Si", "Si", "Si", "Si", "Si", "Si", "Si", "Si", "Si", "Si", "Si", "Si", "Si", "Si", "Si", "Si", "Si", "Si", "Si", "Si", "Si", "Si", "Si", "Si", "Si", "Si", "Si", "Si", "Si", "Si", "Si", "Si", "Si", "Si", "Si", "Si", "Si", "Si", "Si", "Si", "Si", "Si", "Si", "Si", "Si", "Si", "Si", "Si", "Si", "Si", "Si", "Si", "Si", "Si", "Si", "Si", "Si", "Si", "Si", "Si", "Si", "Si", "Si", "Si", "Si", "Si", "Pd", "Pd", "Pd", "Pd", "Pd", "Pd", "Pd", "Pd", "Pd", "Pd", "Si", "Si", "Si", "Si", "Si", "Pd", "Si", "Pd", "Pd", "Pd", "Pd", "Pd", "Pd", "As", "Pd", "As", "As", "As", "Pd", "Pd", "Pd", "Pd", "As", "As", "As", "As", "Pd", "Pd", "Pd", "Pd", "Pd", "Pd", "Pd", "Pd", "Pd", "Pd", "Pd", "Pd", "As", "As", "As", "As", "As", "As", "As", "As", "Pd", "Pd", "Pd", "Pd", "Pd", "Pd", "Pd", "Pd", "Pd", "Pd", "Pd", "Pd", "As", "As", "As", "As", "Pd", "Pd", "Pd", "Pd"], "cartesian_positions_angstrom": [[6.63, 5.189, -13.518], [2.014, 11.36, -13.759], [7.092, 0.166, -13.447], [3.609, 7.703, -13.075], [1.548, 8.987, -13.1], [5.939, 2.702, -13.391], [4.117, 5.406, -13.619], [1.666, 4.684, -13.014], [5.078, 10.218, -12.962], [3.394, 2.391, -13.095], [0.564, 2.096, -12.426], [7.315, 7.95, -11.936], [3.578, 0.278, -12.075], [7.72, 5.581, -11.348], [4.961, 8.475, -11.287], [3.652, 4.28, -11.331], [5.287, 6.119, -11.07], [6.438, 0.121, -10.989], [2.3, 6.401, -10.876], [6.22, 3.539, -10.95], [1.582, 0.026, -10.673], [7.689, 9.635, -10.302], [1.46, 3.798, -10.287], [3.82, 2.008, -10.366], [4.071, 10.402, -10.225], [0.038, 1.838, -10.05], [3.944, 7.9, -9.112], [2.079, 9.693, -8.982], [6.29, 5.786, -8.845], [5.89, 9.61, -8.774], [1.087, 5.811, -8.835], [5.621, 1.928, -8.821], [2.107, 1.857, -8.733], [1.869, 7.709, -7.618], [1.84, 3.907, -7.529], [5.846, 7.658, -7.442], [5.767, 3.886, -7.51], [1.948, 11.465, -7.416], [5.762, 11.549, -7.454], [3.864, -0.01, -6.079], [3.815, 3.889, -6.17], [3.828, 7.664, -6.176], [0.0, 0.001, -6.105], [-0.038, 3.827, -6.112], [0.054, 7.716, -6.096], [3.846, 1.923, -4.76], [3.846, 5.77, -4.76], [3.846, 9.616, -4.76], [0.0, 1.923, -4.76], [0.0, 5.77, -4.76], [0.0, 9.616, -4.76], [5.77, 9.616, -3.4], [5.77, 1.923, -3.4], [5.77, 5.77, -3.4], [1.923, 9.616, -3.4], [1.923, 1.923, -3.4], [1.923, 5.77, -3.4], [5.77, 11.539, -2.04], [5.77, 3.846, -2.04], [5.77, 7.693, -2.04], [1.923, 11.539, -2.04], [1.923, 3.846, -2.04], [1.923, 7.693, -2.04], [0.0, 7.693, -0.68], [0.0, 0.0, -0.68], [0.0, 3.846, -0.68], [3.846, 7.693, -0.68], [3.846, 0.0, -0.68], [3.846, 3.846, -0.68], [0.0, 9.616, 0.68], [0.0, 1.923, 0.68], [0.0, 5.77, 0.68], [3.846, 9.616, 0.68], [3.846, 1.923, 0.68], [3.846, 5.77, 0.68], [1.923, 5.77, 2.04], [1.923, 9.616, 2.04], [1.923, 1.923, 2.04], [5.77, 5.77, 2.04], [5.77, 9.616, 2.04], [5.77, 1.923, 2.04], [1.923, 7.693, 3.4], [1.923, 11.539, 3.4], [1.923, 3.846, 3.4], [5.77, 7.693, 3.4], [5.77, 11.539, 3.4], [5.77, 3.846, 3.4], [3.846, 3.846, 4.76], [3.846, 7.693, 4.76], [3.846, 0.0, 4.76], [0.0, 3.846, 4.76], [0.0, 7.693, 4.76], [0.0, 0.0, 4.76], [3.84, 5.752, 6.122], [3.849, 9.631, 6.14], [3.851, 1.931, 6.157], [7.682, 5.769, 6.108], [7.694, 9.615, 6.099], [7.697, 1.909, 6.109], [5.766, 5.754, 7.466], [5.803, 1.933, 7.504], [5.785, 9.615, 7.486], [1.894, 1.912, 7.5], [1.914, 5.695, 7.482], [1.904, 9.619, 7.485], [1.326, 7.66, 8.643], [6.58, 11.509, 8.721], [5.84, 7.663, 8.794], [6.305, 3.888, 8.803], [1.11, 3.772, 8.826], [1.261, 11.482, 8.859], [2.626, 1.686, 9.795], [5.471, 1.684, 9.917], [2.164, 5.697, 9.903], [2.196, 9.496, 10.016], [5.427, 9.888, 10.1], [4.64, 4.28, 10.689], [4.199, 7.46, 10.578], [7.536, 7.624, 10.51], [7.383, 4.65, 10.808], [0.342, 2.101, 11.307], [3.901, 11.436, 11.048], [2.284, 3.698, 11.241], [7.563, 9.921, 11.237], [1.982, 7.579, 11.798], [5.783, 6.244, 11.756], [1.629, 11.36, 11.915], [5.932, 2.823, 12.095], [6.213, 0.162, 12.179], [3.703, 2.028, 12.369], [3.229, 5.717, 12.591], [6.206, 8.575, 12.753], [0.249, 6.238, 13.018], [1.388, 3.548, 13.428], [1.982, 9.378, 13.467], [3.901, 10.94, 13.533], [0.539, 1.102, 13.759], [6.648, 4.177, 13.991], [4.575, 7.054, 14.208], [2.428, 6.34, 15.3], [4.164, 3.763, 14.554], [0.281, 9.279, 15.201], [6.19, 0.51, 15.101], [2.093, 4.026, 15.768], [3.851, 1.34, 15.217], [7.69, 6.892, 15.496], [5.599, 9.725, 14.889], [7.702, 2.74, 15.739], [1.731, 0.101, 15.717], [5.598, 5.704, 15.98], [3.327, 8.989, 15.563], [3.373, 4.985, 17.73], [5.27, 2.337, 17.112], [1.333, 7.929, 17.441], [7.133, 10.875, 17.387], [0.508, 5.204, 17.316], [2.4, 2.282, 17.428], [5.901, 8.403, 17.012], [4.134, 11.229, 17.31], [5.892, 4.487, 18.13], [7.657, 1.603, 18.007], [3.759, 7.42, 17.79], [1.802, 10.275, 17.908], [2.262, 4.433, 19.977], [3.889, 1.65, 19.284], [7.793, 7.294, 19.532], [5.566, 10.289, 19.354], [6.16, 2.507, 19.811], [0.154, 11.184, 20.049], [4.682, 5.204, 20.23], [2.438, 8.337, 19.969], [7.515, 4.894, 20.062], [1.468, 2.099, 20.091], [5.365, 7.874, 19.732], [3.134, 11.009, 19.969], [1.476, 6.33, 21.666], [3.784, 2.931, 21.604], [7.534, 8.778, 21.558], [5.389, 0.457, 21.465], [6.045, 3.833, 21.924], [7.754, 1.137, 22.028], [3.856, 7.042, 21.771], [1.984, 9.974, 21.937], [0.999, 3.415, 22.535], [2.416, 0.812, 22.716], [6.254, 6.341, 22.336], [4.512, 9.39, 21.904]]}}], "notes_on_the_results": {"notes": ["in all of its cells the two crystals have mixed, so the interface isn't abrupt: the barrier there is that of the mixed layer found, and not of the contact's own crystal and face, and the interface energy includes the heat of that reaction, as far as this thin cell and short search let it go", "the search could add or remove atoms at the chemical potentials given, as if from a reservoir, and the interface energy includes what that gained; had the two crystals been their only source, with pure elements left over, the same cells would give 0.15 J/m², or less if those elements reacted in turn"]}, "run_times": ["structure search with the learned potential PET-MAD, 3 runs (187 to 258 atoms): 697 to 922 s each on 16 vCPUs (Intel Xeon).", "r²SCAN relaxation in our DFT code (256 atoms): 389 s on 60 vCPUs (AMD EPYC).", "r²SCAN single point in our DFT code (256 atoms): 1,150 s on 60 vCPUs (Intel Xeon).", "r²SCAN relaxation in our DFT code (187 atoms): 519 s on 16 vCPUs (AMD EPYC).", "r²SCAN single point in our DFT code (187 atoms): 275 s on 16 vCPUs (Intel Xeon)."]}